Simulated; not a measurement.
{"formula": "NbOs2Ir", "space_group": "P4/mmm", "property": "band gap", "method": {"name": "HSE06, without phonons or spin–orbit coupling", "program": "dft", "known_error": "In our tests HSE06 closed several narrow gaps, of up to 0.3 eV, and an optical one of 0.75 eV. A zero can also be false where the real crystal has a lower symmetry."}, "caution": "The crystal's structure or ground state is in some doubt; see the notes after the results.", "structure": {"cell": {"a": 3.897, "c": 3.912}, "sites": [["Nb", "1a", 0, 0, 0], ["Os", "2e", 0, 0.5, 0.5], ["Ir", "1c", 0.5, 0.5, 0]], "relaxed_in": "r²SCAN", "starting_structure": "a calculated one from the Alexandria database"}, "values": {"band_gap_eV": 0.0, "band_gap_with_spin_orbit_eV": null}, "ground_state": {"method": "r²SCAN", "program": "dft", "energy_above_hull_meV_per_atom": 24, "band_gap_eV": 0.0, "band_gap_with_spin_orbit_eV": 0.0, "magnetic_order": "none"}, "notes_on_the_results": {"notes": ["HSE06 with spin–orbit coupling wasn't run, since so plain a metal would have no gap with it either.", "The remaining notes are on the crystal's structure and ground state.", "Another structure of this formula, one from our own calculations in space group Cm, lies 12 meV per atom below the crystal."]}, "run_times": {"this_property": ["HSE06 single point with band energies (4 atoms, 250 k-points, bands at 8 k-points): 22 s on 16 vCPUs (Intel Xeon)."]}}